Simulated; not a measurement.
{"formula": "Nb2Se", "space_group": "P4/nmm", "property": "plasma frequency and Fermi velocity", "method": {"name": "r²SCAN+rVV10", "program": "The DFT code and BoltzTraP2 26.3.1", "known_error": "In our tests on 28 metals, its plasma frequencies missed the measured ones by 13% in the median and were mostly too high, most of all in the magnets Fe and FeSn, at 1.7 and 2.6 times the measured."}, "notes": ["BoltzTraP2 interpolated the bands from 2800 irreducible k-points. The sums over the Fermi surface are at 300 K, without spin–orbit coupling. The plasma frequency is Drude's, unscreened. All electrons are taken to have one mean free path λ, which isn't calculated. Correlations that make electrons heavier are left out."], "caution": "The crystal's structure or ground state is in some doubt; see the notes after the results.", "values": {"plasma_frequency_eV": 2.92, "rms_fermi_velocity_1e5_m_per_s": 3.22, "resistivity_times_mean_free_path_1e-16_ohm_m2": 21.3, "lowest_plasma_frequency_eV": 2.05, "highest_plasma_frequency_eV": 3.27, "resistivity_times_mean_free_path_along_best_axis_1e-16_ohm_m2": 17.3, "resistivity_times_mean_free_path_along_worst_axis_1e-16_ohm_m2": 39.3}, "structure": {"origin_choice": 2, "cell": {"a": 3.389, "c": 9.931}, "sites": [["Nb", "2c", 0.25, 0.25, 0.076], ["Nb", "2c", 0.25, 0.25, 0.7565], ["Se", "2c", 0.25, 0.25, 0.3606]], "relaxed_in": "r²SCAN+rVV10", "starting_structure": "a calculated one from the Alexandria database"}, "ground_state": {"method": "r²SCAN+rVV10", "program": "dft", "energy_above_hull_meV_per_atom": 7, "magnetic_order": "none"}, "notes_on_the_results": {"notes": ["The plasma frequency is 3.27 eV in the ab plane and 2.05 along c, with a root mean square of 2.92.", "The resistivity times λ is 17.3 × 10⁻¹⁶ Ω m² in the ab plane and 39.3 along c, with a harmonic mean of 21.3.", "The remaining notes are on the crystal's structure and ground state.", "The crystal lies 7 meV per atom above another structure of this formula, a measured one (COD 2106860) in space group C2/m."]}, "run_times": {"this_property": ["r²SCAN+rVV10 single point with band energies, 2 runs (6 atoms, 384 k-points): 10 s (bands at 72 k-points) and 14 s (bands at 180 k-points) on 4 vCPUs (AMD EPYC).", "r²SCAN+rVV10 single point with band energies, 8 runs (6 atoms, 384 k-points): from 7 s (bands at 429 k-points) to 15 s (bands at 1,400 k-points) on 16 vCPUs (AMD EPYC), summing to 81 s.", "BoltzTraP2, band interpolation and Boltzmann transport, 5 runs (6 atoms, 6 bands): from 2 s (72 irreducible k-points) to 64 s (2,800 irreducible k-points) on 4 vCPUs (AMD EPYC), summing to 82 s.", "Together these used 29 vCPU-minutes."]}}